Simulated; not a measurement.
{"material": "CoGa on AlGaN₂(0001)", "family": "contacts to nitride semiconductors", "design": {"semiconductor": "AlGaN2", "face": "(0001)", "contact": "CoGa"}, "name": "CoGa on AlGaN₂(0001)", "semiconductor": "AlGaN2", "semiconductor_face": "(0001)", "contact": "CoGa", "contact_structure": "CsCl type", "contact_space_group": "Pm-3m", "spin": "parallel moments", "terminating_element": null, "segregated_element": null, "method": "Periodic cells of alternating semiconductor and contact, each with two interfaces and its own orientation of the contact, which takes the strain. The learned potential PET-MAD chose each cell's endings and arrangement. Our DFT code then relaxed all but the semiconductor's middle in r²SCAN (PAW, 480 eV). A barrier joins r²SCAN's Fermi level to the bulk's HSE06 band edges through the electrostatic potential in that middle, with spin–orbit coupling in the valence edge. It is the named face's, and the interface energy is the mean of that face's and the opposite one's. The interface energy is against the bulk semiconductor and the strained contact, whose strain energy is the learned potential's, at the chemical potentials given, which are in the middle of any range that is left free, and against the pure element for any added atoms. That with no reservoir has each cell at the potentials that favour it least, of those that the two crystals allow with the difference between the two mixed elements held as given. A relaxation has settled once its forces are under 0.12 eV/Å and the next step promises under 0.03 eV, or once they are under 0.35 eV/Å and two steps have gained under 0.03 eV.", "check_against_measurements": {"summary": "This method failed its comparison with measurements on such contacts. Against published electron barriers of 13 contacts on GaN and AlN, it was 1.16 eV off (root mean square), though studies of n-type and p-type layers differ by more than that among themselves. Within one study, the difference between two contacts was 1.00 eV off, which is worse than the 0.42 eV of predicting none. AlGaN₂, BN, most compounds and interface energies are unchecked. That comparison came before the search was made to favour stoichiometric faces, and a rerun of most of its cases was still worse than predicting none. The calculated gaps of GaN and AlN are 3.15 and 5.61 eV, against a measured 3.43 (Liu et al., MRS Proceedings) and 6.02 (Physical Review B 82, 075208, 2010). So these values are this method's, and aren't known to be a real contact's.", "properties": {}}, "notes": ["across this face the ordered alloy is a stack of pure planes, and each face is tried with only three of its four endings, so which parent compound's layer the contact meets, and a surplus of up to a plane, needn't be a preference", "on this polar face the barrier is rough, as the potential's slope in the semiconductor's middle is followed in a straight line to the face", "every interface is clean and at 0 K; the search lets the outer 3 to 4 Å of each crystal mix, which for a reactive metal can take up most or all of the contact, as that may be only 11 Å thick", "the search is short and can miss the lowest arrangement, and the barriers have no image lowering or band bending", "the k-mesh is shifted to leave out the zone's centre, so states at a band's very edge aren't sampled; a negative barrier means that the Fermi level lies in the band, and its size is rough", "VASP supplied the band edges' small steps from the k-mesh to the true extrema, and the spin–orbit shift", "the two mixed elements' chemical potentials differ as the energies of formation of AlN and GaN do, or as nearly as the contact allows", "in choosing the cells, any more or less N than a stoichiometric face has was priced at whichever end of the semiconductor's range of chemical potentials favours it least", "the learned potential has no spin; in r²SCAN the moments were set parallel and no other order was tried, though the real crystal may be antiferromagnetic or nonmagnetic", "AlGaN₂ is an ordered crystal, which stands for the alloy with equal parts", "the search could add or remove outer atoms, so the element that meets the contact needn't be the one that usually ends this face"], "electron_barrier_eV": 2.11, "hole_barrier_eV": 2.08, "hse06_band_gap_eV": 4.18, "interface_energy_J_per_m2": 1.06, "interface_energy_with_no_reservoir_J_per_m2": 1.2, "values_are": "means over the cells", "cells_without_a_result": 1, "barrier_standard_error_eV": 0.28, "barrier_standard_error_is": "from these cells' scatter", "chemical_potentials_against_the_elements_eV": {"Al": -2.14, "Ga": -0.18, "N": -1.11, "Co": -0.18}, "cells": [{"contact_face": "(100)", "contact_strains_percent": [0.1, -6.5], "area_angstrom2": 68.5, "formula": "Al32Co38Ga84N72", "electron_barrier_eV": 1.83, "hole_barrier_eV": 2.36, "interface_energy_J_per_m2": 0.94, "rough_electron_barrier_at_the_opposite_face_eV": 1.41, "k_mesh": [4, 4, 1], "largest_force_eV_per_angstrom": 0.09, "relaxation_settled": true, "thickest_mixed_layer_angstrom": 0.0, "contact_atoms": 82, "contact_atoms_over_3.6_angstrom_from_the_semiconductors": 63, "structure_from_the_learned_potential": {"lattice_angstrom": [[-6.291, 0.0, 0.0], [3.145, -10.896, 0.0], [-3.312, 2.784, 37.654]], "species": ["Ga", "Ga", "Ga", "Ga", "Ga", "Ga", "Ga", "Ga", "Ga", "Co", "Co", "Co", "Co", "Co", "Co", "Co", "Co", "Co", "Ga", "Ga", "Ga", "Ga", "Ga", "Ga", "Ga", "Ga", "N", "N", "N", "N", "N", "N", "N", "N", "Ga", "Ga", "Ga", "Ga", "Ga", "Ga", "Ga", "Ga", "N", "N", "N", "N", "N", "N", "N", "N", "Al", "Al", "Al", "Al", "Al", "Al", "Al", "Al", "N", "N", "N", "N", "N", "N", "N", "N", "Ga", "Ga", "Ga", "Ga", "Ga", "Ga", "Ga", "Ga", "N", "N", "N", "N", "N", "N", "N", "N", "Al", "Al", "Al", "Al", "Al", "Al", "Al", "Al", "N", "N", "N", "N", "N", "N", "N", "N", "Ga", "Ga", "Ga", "Ga", "Ga", "Ga", "Ga", "Ga", "N", "N", "N", "N", "N", "N", "N", "N", "Al", "Al", "Al", "Al", "Al", "Al", "Al", "Al", "N", "N", "N", "N", "N", "N", "N", "N", "Ga", "Ga", "Ga", "Ga", "Ga", "Ga", "Ga", "Ga", "N", "N", "N", "N", "N", "N", "N", "N", "Al", "Al", "Al", "Al", "Al", "Al", "Al", "Al", "N", "N", "N", "N", "N", "N", "N", "N", "Ga", "Ga", "Ga", "Ga", "Ga", "Ga", "Ga", "Ga", "Co", "Co", "Ga", "Ga", "Ga", "Ga", "Ga", "Ga", "Ga", "Ga", "Ga", "Co", "Co", "Co", "Co", "Co", "Co", "Co", "Co", "Co", "Ga", "Ga", "Ga", "Ga", "Ga", "Ga", "Ga", "Ga", "Ga", "Co", "Co", "Co", "Co", "Co", "Co", "Co", "Co", "Co", "Ga", "Ga", "Ga", "Ga", "Ga", "Ga", "Ga", "Ga", "Ga", "Co", "Co", "Co", "Co", "Co", "Co", "Co", "Co", "Co"], "cartesian_positions_angstrom": [[-3.161, -0.018, -15.56], [-1.428, -8.459, -15.537], [-1.752, -2.465, -15.536], [-0.368, -4.874, -15.497], [-2.812, -6.041, -15.493], [1.029, -7.25, -15.479], [-4.206, -3.667, -15.474], [-5.595, -1.246, -15.432], [2.422, -9.68, -15.434], [0.428, -9.091, -14.09], [-3.599, -1.833, -14.076], [-1.29, -0.648, -14.06], [-1.88, -10.277, -14.057], [-3.308, -7.824, -14.035], [0.126, -3.097, -14.033], [-0.902, -6.68, -13.988], [-2.269, -4.242, -13.98], [1.553, -5.459, -13.954], [-3.152, -0.008, -12.54], [-1.526, -8.434, -12.509], [-1.653, -2.485, -12.5], [1.266, -7.728, -12.452], [-2.944, -5.89, -12.468], [-0.256, -5.04, -12.465], [-4.465, -3.202, -12.449], [-0.02, -0.009, -12.321], [-3.143, -0.003, -10.558], [-1.577, -8.207, -10.546], [1.515, -8.113, -10.533], [-4.67, -2.789, -10.532], [-1.569, -2.689, -10.534], [-3.114, -5.509, -10.53], [-0.035, -5.392, -10.526], [-0.005, -0.0, -10.452], [-4.686, -0.946, -9.879], [-3.181, -9.034, -9.872], [-3.091, -3.679, -9.858], [-0.011, -9.093, -9.856], [1.552, -6.303, -9.852], [-1.546, -6.39, -9.849], [0.002, -3.595, -9.841], [-1.599, -0.903, -9.823], [-4.712, -0.917, -7.924], [-3.158, -9.071, -7.92], [-0.005, -9.087, -7.907], [-3.129, -3.644, -7.908], [1.567, -6.344, -7.904], [-1.564, -6.367, -7.901], [0.002, -3.622, -7.896], [-1.579, -0.907, -7.889], [-3.143, -10.894, -7.33], [1.564, -8.167, -7.319], [-4.707, -2.728, -7.318], [-1.577, -8.178, -7.314], [-3.14, -5.456, -7.313], [-0.002, -5.443, -7.31], [-3.151, -0.001, -7.308], [-1.57, -2.724, -7.302], [-1.576, -8.174, -5.434], [-3.146, -5.449, -5.433], [-4.714, -2.724, -5.436], [1.568, -8.171, -5.437], [-0.002, -5.446, -5.43], [-1.572, -2.723, -5.426], [-3.149, 0.001, -5.43], [0.002, 0.001, -5.444], [-3.149, -9.08, -4.757], [1.572, -6.355, -4.755], [0.002, -3.63, -4.754], [-0.003, -9.079, -4.754], [-1.573, -6.357, -4.754], [-3.144, -3.633, -4.753], [-4.72, -0.908, -4.756], [-1.572, -0.904, -4.757], [-3.145, -9.08, -2.798], [1.573, -6.356, -2.798], [0.0, -3.632, -2.798], [0.0, -9.08, -2.798], [-1.573, -6.356, -2.798], [-3.145, -3.632, -2.798], [-4.718, -0.908, -2.798], [-1.573, -0.908, -2.798], [-1.573, -8.172, -2.226], [-3.145, -5.448, -2.226], [-4.718, -2.724, -2.226], [1.573, -8.172, -2.226], [0.0, -5.448, -2.226], [-1.573, -2.724, -2.226], [-3.145, 0.0, -2.226], [0.0, 0.0, -2.226], [-1.573, -8.172, -0.334], [-3.145, -5.448, -0.334], [-4.718, -2.724, -0.334], [1.573, -8.172, -0.334], [0.0, -5.448, -0.334], [-1.573, -2.724, -0.334], [-3.145, 0.0, -0.334], [0.0, 0.0, -0.334], [-3.145, -9.08, 0.334], [1.573, -6.356, 0.334], [0.0, -3.632, 0.334], [0.0, -9.08, 0.334], [-1.573, -6.356, 0.334], [-3.145, -3.632, 0.334], [-4.718, -0.908, 0.334], [-1.573, -0.908, 0.334], [-3.145, -9.08, 2.3], [1.573, -6.356, 2.3], [0.0, -3.632, 2.3], [0.0, -9.08, 2.3], [-1.573, -6.356, 2.3], [-3.145, -3.632, 2.3], [-4.718, -0.908, 2.3], [-1.573, -0.908, 2.3], [-1.573, -8.172, 2.872], [-3.145, -5.448, 2.872], [-4.718, -2.724, 2.872], [1.573, -8.172, 2.872], [0.0, -5.448, 2.872], [-1.573, -2.724, 2.872], [-3.145, 0.0, 2.872], [0.0, 0.0, 2.872], [-1.571, -8.173, 4.77], [-3.146, -5.446, 4.771], [-4.72, -2.724, 4.776], [1.569, -8.17, 4.769], [-0.001, -5.446, 4.768], [-1.578, -2.72, 4.774], [-3.145, -0.001, 4.776], [-0.001, 0.0, 4.778], [-3.148, -9.072, 5.42], [1.571, -6.354, 5.422], [-0.006, -3.633, 5.418], [0.001, -9.078, 5.426], [-1.571, -6.357, 5.42], [-3.147, -3.634, 5.424], [-4.717, -0.906, 5.421], [-1.573, -0.907, 5.427], [-1.567, -6.361, 7.387], [-3.148, -9.064, 7.389], [1.573, -6.354, 7.391], [-0.013, -3.632, 7.392], [0.004, -9.086, 7.405], [-4.715, -0.908, 7.406], [-3.15, -3.638, 7.409], [-1.567, -0.905, 7.42], [-1.578, -2.729, 7.949], [-0.0, -10.893, 7.954], [-4.733, -2.733, 7.937], [-3.134, -10.866, 7.937], [-0.001, -5.452, 7.952], [-3.138, -5.469, 7.954], [-1.57, -8.17, 7.958], [1.571, -8.162, 7.966], [0.0, -5.443, 9.844], [-4.756, -2.747, 9.844], [-3.105, -10.824, 9.843], [-1.562, -8.178, 9.853], [-3.117, -5.487, 9.857], [1.56, -8.143, 9.871], [-1.585, -2.713, 9.871], [0.006, -10.899, 9.88], [-1.485, -0.851, 10.421], [-3.2, -3.688, 10.462], [-4.765, -0.939, 10.483], [0.002, -9.044, 10.531], [-0.006, -3.673, 10.538], [-1.527, -6.377, 10.581], [1.572, -6.328, 10.577], [-3.14, -8.999, 10.603], [-1.727, -2.671, 11.989], [-3.154, -0.187, 12.002], [1.556, -5.77, 13.074], [-0.937, -6.857, 13.091], [-3.282, -8.178, 13.1], [0.181, -3.349, 13.203], [-3.732, -2.122, 13.211], [-2.307, -4.556, 13.221], [-1.923, -10.498, 13.23], [0.508, -9.2, 13.227], [-1.165, -0.767, 13.246], [-4.255, -3.927, 14.692], [-2.842, -6.331, 14.696], [-1.751, -2.688, 14.693], [-3.145, -0.227, 14.704], [1.046, -7.502, 14.713], [-5.598, -1.474, 14.733], [-0.347, -5.15, 14.742], [2.477, -9.918, 14.762], [-1.421, -8.669, 14.752], [-3.68, -2.084, 16.165], [-2.292, -4.515, 16.179], [-1.23, -0.857, 16.191], [0.52, -9.313, 16.204], [0.157, -3.298, 16.199], [-1.919, -10.531, 16.206], [1.561, -5.714, 16.224], [-3.334, -8.106, 16.234], [-0.888, -6.911, 16.236], [-4.203, -3.886, 17.689], [-1.763, -2.683, 17.644], [-5.598, -1.468, 17.682], [-2.809, -6.302, 17.724], [-0.363, -5.098, 17.712], [-1.404, -8.729, 17.724], [1.039, -7.522, 17.73], [-3.154, -0.258, 17.655], [2.439, -9.941, 17.707], [0.162, -3.28, 19.165], [-3.675, -2.064, 19.156], [-1.234, -0.874, 19.155], [1.558, -5.699, 19.191], [-2.281, -4.476, 19.172], [-3.328, -8.127, 19.198], [-0.884, -6.91, 19.2], [-1.926, -10.551, 19.178], [0.516, -9.348, 19.185], [-4.199, -3.87, 20.637], [-1.756, -2.671, 20.644], [-5.603, -1.478, 20.634], [-2.8, -6.288, 20.65], [-0.368, -5.086, 20.659], [-1.39, -8.73, 20.67], [1.026, -7.53, 20.672], [-3.144, -0.266, 20.65], [2.432, -9.968, 20.643]]}, "structure_relaxed_in_r2scan": {"lattice_angstrom": [[-6.291, 0.0, 0.0], [3.145, -10.896, 0.0], [-3.322, 2.768, 37.762]], "species": ["Ga", "Ga", "Ga", "Ga", "Ga", "Ga", "Ga", "Ga", "Ga", "Co", "Co", "Co", "Co", "Co", "Co", "Co", "Co", "Co", "Ga", "Ga", "Ga", "Ga", "Ga", "Ga", "Ga", "Ga", "N", "N", "N", "N", "N", "N", "N", "N", "Ga", "Ga", "Ga", "Ga", "Ga", "Ga", "Ga", "Ga", "N", "N", "N", "N", "N", "N", "N", "N", "Al", "Al", "Al", "Al", "Al", "Al", "Al", "Al", "N", "N", "N", "N", "N", "N", "N", "N", "Ga", "Ga", "Ga", "Ga", "Ga", "Ga", "Ga", "Ga", "N", "N", "N", "N", "N", "N", "N", "N", "Al", "Al", "Al", "Al", "Al", "Al", "Al", "Al", "N", "N", "N", "N", "N", "N", "N", "N", "Ga", "Ga", "Ga", "Ga", "Ga", "Ga", "Ga", "Ga", "N", "N", "N", "N", "N", "N", "N", "N", "Al", "Al", "Al", "Al", "Al", "Al", "Al", "Al", "N", "N", "N", "N", "N", "N", "N", "N", "Ga", "Ga", "Ga", "Ga", "Ga", "Ga", "Ga", "Ga", "N", "N", "N", "N", "N", "N", "N", "N", "Al", "Al", "Al", "Al", "Al", "Al", "Al", "Al", "N", "N", "N", "N", "N", "N", "N", "N", "Ga", "Ga", "Ga", "Ga", "Ga", "Ga", "Ga", "Ga", "Co", "Co", "Ga", "Ga", "Ga", "Ga", "Ga", "Ga", "Ga", "Ga", "Ga", "Co", "Co", "Co", "Co", "Co", "Co", "Co", "Co", "Co", "Ga", "Ga", "Ga", "Ga", "Ga", "Ga", "Ga", "Ga", "Ga", "Co", "Co", "Co", "Co", "Co", "Co", "Co", "Co", "Co", "Ga", "Ga", "Ga", "Ga", "Ga", "Ga", "Ga", "Ga", "Ga", "Co", "Co", "Co", "Co", "Co", "Co", "Co", "Co", "Co"], "cartesian_positions_angstrom": [[-3.166, -0.012, -15.55], [-1.425, -8.463, -15.528], [-1.76, -2.46, -15.525], [-0.367, -4.872, -15.482], [-2.815, -6.044, -15.483], [1.028, -7.261, -15.464], [-4.213, -3.66, -15.459], [-5.608, -1.236, -15.418], [2.421, -9.685, -15.42], [0.427, -9.094, -14.066], [-3.613, -1.822, -14.061], [-1.31, -0.645, -14.042], [-1.872, -10.277, -14.041], [-3.298, -7.838, -14.017], [0.114, -3.084, -14.014], [-0.918, -6.673, -13.976], [-2.278, -4.241, -13.97], [1.556, -5.466, -13.941], [-3.149, -0.009, -12.535], [-1.516, -8.429, -12.502], [-1.655, -2.49, -12.496], [1.274, -7.721, -12.453], [-2.946, -5.872, -12.458], [-0.239, -5.049, -12.461], [-4.472, -3.191, -12.449], [-0.02, -0.013, -12.321], [-3.14, -0.0, -10.542], [-1.572, -8.208, -10.527], [1.517, -8.111, -10.515], [-4.669, -2.788, -10.512], [-1.57, -2.687, -10.515], [-3.111, -5.508, -10.504], [-0.035, -5.389, -10.503], [-0.004, -0.001, -10.43], [-4.684, -0.944, -9.884], [-3.178, -9.033, -9.877], [-3.091, -3.677, -9.856], [-0.008, -9.093, -9.858], [1.553, -6.302, -9.85], [-1.543, -6.39, -9.847], [0.001, -3.592, -9.841], [-1.599, -0.902, -9.823], [-4.712, -0.918, -7.912], [-3.158, -9.07, -7.908], [-0.004, -9.088, -7.894], [-3.129, -3.646, -7.892], [1.566, -6.343, -7.889], [-1.563, -6.368, -7.886], [0.001, -3.62, -7.882], [-1.58, -0.908, -7.875], [-3.143, -10.893, -7.334], [1.563, -8.166, -7.32], [-4.707, -2.728, -7.319], [-1.577, -8.178, -7.316], [-3.139, -5.456, -7.314], [-0.002, -5.441, -7.31], [-3.151, -0.001, -7.309], [-1.57, -2.723, -7.303], [-1.575, -8.174, -5.424], [-3.144, -5.45, -5.422], [-4.713, -2.724, -5.426], [1.57, -8.17, -5.427], [-0.001, -5.445, -5.419], [-1.572, -2.722, -5.415], [-3.148, 0.001, -5.42], [0.003, 0.002, -5.435], [-3.148, -9.08, -4.76], [1.572, -6.355, -4.758], [0.003, -3.63, -4.757], [-0.002, -9.079, -4.758], [-1.572, -6.357, -4.758], [-3.144, -3.633, -4.756], [-4.72, -0.908, -4.758], [-1.571, -0.904, -4.76], [-3.145, -9.08, -2.798], [1.573, -6.356, -2.798], [0.0, -3.632, -2.798], [0.0, -9.08, -2.798], [-1.573, -6.356, -2.798], [-3.145, -3.632, -2.798], [-4.718, -0.908, -2.798], [-1.573, -0.908, -2.798], [-1.573, -8.172, -2.226], [-3.145, -5.448, -2.226], [-4.718, -2.724, -2.226], [1.573, -8.172, -2.226], [0.0, -5.448, -2.226], [-1.573, -2.724, -2.226], [-3.145, 0.0, -2.226], [0.0, 0.0, -2.226], [-1.573, -8.172, -0.334], [-3.145, -5.448, -0.334], [-4.718, -2.724, -0.334], [1.573, -8.172, -0.334], [0.0, -5.448, -0.334], [-1.573, -2.724, -0.334], [-3.145, 0.0, -0.334], [0.0, 0.0, -0.334], [-3.145, -9.08, 0.334], [1.573, -6.356, 0.334], [0.0, -3.632, 0.334], [0.0, -9.08, 0.334], [-1.573, -6.356, 0.334], [-3.145, -3.632, 0.334], [-4.718, -0.908, 0.334], [-1.573, -0.908, 0.334], [-3.145, -9.08, 2.3], [1.573, -6.356, 2.3], [0.0, -3.632, 2.3], [0.0, -9.08, 2.3], [-1.573, -6.356, 2.3], [-3.145, -3.632, 2.3], [-4.718, -0.908, 2.3], [-1.573, -0.908, 2.3], [-1.573, -8.172, 2.872], [-3.145, -5.448, 2.872], [-4.718, -2.724, 2.872], [1.573, -8.172, 2.872], [0.0, -5.448, 2.872], [-1.573, -2.724, 2.872], [-3.145, 0.0, 2.872], [0.0, 0.0, 2.872], [-1.568, -8.172, 4.762], [-3.142, -5.447, 4.762], [-4.717, -2.721, 4.766], [1.573, -8.168, 4.761], [0.003, -5.446, 4.76], [-1.575, -2.719, 4.765], [-3.143, 0.003, 4.767], [0.002, 0.005, 4.768], [-3.145, -9.068, 5.429], [1.575, -6.353, 5.43], [-0.002, -3.632, 5.421], [0.004, -9.075, 5.434], [-1.568, -6.356, 5.427], [-3.145, -3.635, 5.429], [-4.716, -0.904, 5.428], [-1.57, -0.903, 5.43], [-1.561, -6.36, 7.379], [-3.145, -9.059, 7.385], [1.578, -6.349, 7.384], [-0.008, -3.628, 7.377], [0.01, -9.082, 7.395], [-4.715, -0.903, 7.397], [-3.146, -3.636, 7.396], [-1.565, -0.9, 7.4], [-1.574, -2.724, 7.955], [0.004, -10.889, 7.968], [-4.728, -2.73, 7.948], [-3.135, -10.86, 7.955], [0.004, -5.446, 7.966], [-3.13, -5.467, 7.973], [-1.564, -8.168, 7.976], [1.575, -8.153, 7.988], [0.013, -5.431, 9.842], [-4.743, -2.74, 9.846], [-3.11, -10.81, 9.851], [-1.545, -8.177, 9.854], [-3.098, -5.488, 9.862], [1.567, -8.125, 9.879], [-1.573, -2.708, 9.845], [0.017, -10.895, 9.867], [-1.482, -0.854, 10.448], [-3.179, -3.686, 10.484], [-4.759, -0.925, 10.496], [0.018, -9.05, 10.557], [-0.003, -3.659, 10.551], [-1.502, -6.381, 10.623], [1.582, -6.305, 10.624], [-3.134, -8.972, 10.649], [-1.721, -2.676, 11.981], [-3.16, -0.188, 11.988], [1.547, -5.819, 13.096], [-0.979, -6.862, 13.127], [-3.297, -8.232, 13.123], [0.171, -3.378, 13.213], [-3.719, -2.127, 13.214], [-2.322, -4.559, 13.231], [-1.931, -10.521, 13.246], [0.464, -9.203, 13.238], [-1.194, -0.783, 13.26], [-4.272, -3.927, 14.711], [-2.862, -6.337, 14.719], [-1.753, -2.699, 14.72], [-3.156, -0.241, 14.721], [1.041, -7.535, 14.74], [-5.61, -1.496, 14.752], [-0.342, -5.164, 14.772], [2.469, -9.957, 14.793], [-1.442, -8.683, 14.774], [-3.679, -2.094, 16.207], [-2.296, -4.522, 16.216], [-1.25, -0.878, 16.24], [0.496, -9.34, 16.247], [0.14, -3.31, 16.249], [-1.921, -10.549, 16.248], [1.557, -5.729, 16.257], [-3.347, -8.13, 16.265], [-0.902, -6.927, 16.266], [-4.218, -3.896, 17.744], [-1.766, -2.701, 17.73], [-5.606, -1.483, 17.739], [-2.822, -6.315, 17.771], [-0.37, -5.12, 17.767], [-1.426, -8.735, 17.77], [1.028, -7.538, 17.776], [-3.164, -0.276, 17.735], [2.426, -9.96, 17.764], [0.153, -3.297, 19.247], [-3.683, -2.078, 19.249], [-1.249, -0.889, 19.248], [1.551, -5.716, 19.265], [-2.293, -4.494, 19.253], [-3.343, -8.141, 19.272], [-0.898, -6.931, 19.276], [-1.933, -10.558, 19.261], [0.497, -9.364, 19.268], [-4.213, -3.887, 20.751], [-1.758, -2.696, 20.774], [-5.612, -1.494, 20.744], [-2.816, -6.3, 20.75], [-0.373, -5.108, 20.762], [-1.411, -8.737, 20.786], [1.012, -7.542, 20.776], [-3.157, -0.279, 20.78], [2.416, -9.976, 20.752]]}}, {"contact_face": "(110)", "contact_strains_percent": [-2.5, -4.5], "area_angstrom2": 42.8, "formula": "Al20Co24Ga53N45", "electron_barrier_eV": 2.39, "hole_barrier_eV": 1.79, "interface_energy_J_per_m2": 1.19, "rough_electron_barrier_at_the_opposite_face_eV": 1.38, "k_mesh": [6, 4, 1], "largest_force_eV_per_angstrom": 0.108, "relaxation_settled": true, "thickest_mixed_layer_angstrom": 0.0, "contact_atoms": 52, "contact_atoms_over_3.6_angstrom_from_the_semiconductors": 40, "structure_from_the_learned_potential": {"lattice_angstrom": [[0.0, 5.448, 0.0], [-7.864, -2.724, 0.0], [-1.5, 0.352, 37.663]], "species": ["Ga", "Ga", "Ga", "Ga", "Co", "Co", "Co", "Co", "Ga", "Ga", "Ga", "Ga", "N", "N", "N", "N", "N", "Ga", "Ga", "Ga", "Ga", "Ga", "N", "N", "N", "N", "N", "Al", "Al", "Al", "Al", "Al", "N", "N", "N", "N", "N", "Ga", "Ga", "Ga", "Ga", "Ga", "N", "N", "N", "N", "N", "Al", "Al", "Al", "Al", "Al", "N", "N", "N", "N", "N", "Ga", "Ga", "Ga", "Ga", "Ga", "N", "N", "N", "N", "N", "Al", "Al", "Al", "Al", "Al", "N", "N", "N", "N", "N", "Ga", "Ga", "Ga", "Ga", "Ga", "N", "N", "N", "N", "N", "Al", "Al", "Al", "Al", "Al", "N", "N", "N", "N", "N", "Ga", "Ga", "Ga", "Ga", "Ga", "Ga", "Ga", "Ga", "Ga", "Co", "Co", "Co", "Co", "Co", "Co", "Co", "Co", "Ga", "Ga", "Ga", "Ga", "Co", "Co", "Co", "Co", "Ga", "Ga", "Ga", "Ga", "Co", "Co", "Co", "Co", "Ga", "Ga", "Ga", "Ga", "Co", "Co", "Co", "Co", "Ga", "Ga", "Ga", "Ga"], "cartesian_positions_angstrom": [[-5.45, 0.043, -14.412], [-5.511, 2.766, -14.408], [-1.551, 0.042, -14.394], [-1.549, 2.766, -14.231], [-7.446, -1.305, -14.24], [-3.515, 1.421, -14.233], [-7.446, 1.388, -14.237], [-3.515, 4.112, -14.23], [-7.654, 2.78, -12.381], [-3.325, 0.058, -12.375], [-7.07, 0.051, -12.346], [-3.884, 2.777, -12.333], [-4.658, 2.725, -10.566], [-6.349, 0.002, -10.562], [-7.848, -2.717, -10.503], [-3.162, 0.008, -10.495], [-1.582, 2.711, -10.548], [-6.249, 1.815, -9.876], [-4.759, -0.912, -9.875], [-1.573, 4.478, -9.882], [-0.073, 1.826, -9.806], [-3.08, 1.823, -9.794], [-4.729, -0.909, -7.93], [-6.28, 1.815, -7.932], [-1.572, 4.544, -7.916], [-7.863, -0.91, -7.878], [-3.148, 1.813, -7.87], [-1.573, 2.732, -7.298], [-0.0, 5.442, -7.317], [-3.145, -0.008, -7.315], [-6.29, 0.001, -7.312], [-4.721, 2.726, -7.309], [-6.289, 0.004, -5.435], [-3.149, -0.004, -5.435], [-4.723, 2.727, -5.433], [0.001, -0.003, -5.437], [-1.574, 2.726, -5.422], [-7.863, -0.909, -4.754], [-4.719, -0.906, -4.75], [-6.292, 1.817, -4.75], [-1.573, 4.542, -4.75], [-3.148, 1.815, -4.754], [-7.864, -0.908, -2.798], [-4.718, -0.908, -2.798], [-6.291, 1.816, -2.798], [-1.573, 4.54, -2.798], [-3.145, 1.816, -2.798], [-6.291, 0.0, -2.226], [-3.145, 0.0, -2.226], [-4.718, 2.724, -2.226], [0.0, 0.0, -2.226], [-1.573, 2.724, -2.226], [-6.291, 0.0, -0.334], [-3.145, 0.0, -0.334], [-4.718, 2.724, -0.334], [0.0, 0.0, -0.334], [-1.573, 2.724, -0.334], [-7.864, -0.908, 0.334], [-4.718, -0.908, 0.334], [-6.291, 1.816, 0.334], [-1.573, 4.54, 0.334], [-3.145, 1.816, 0.334], [-7.864, -0.908, 2.3], [-4.718, -0.908, 2.3], [-6.291, 1.816, 2.3], [-1.573, 4.54, 2.3], [-3.145, 1.816, 2.3], [-6.291, 0.0, 2.872], [-3.145, 0.0, 2.872], [-4.718, 2.724, 2.872], [0.0, 0.0, 2.872], [-1.573, 2.724, 2.872], [-6.292, 0.001, 4.77], [-3.146, 0.0, 4.773], [-4.72, 2.725, 4.767], [-0.001, 0.001, 4.769], [-1.573, 2.725, 4.767], [-7.865, -0.907, 5.428], [-4.72, -0.91, 5.43], [-6.291, 1.818, 5.428], [-1.571, 4.538, 5.429], [-3.146, 1.822, 5.424], [-3.145, 1.827, 7.388], [-6.292, 1.819, 7.394], [0.002, 1.817, 7.395], [-1.573, 4.535, 7.401], [-4.718, -0.914, 7.403], [-3.144, 0.016, 7.934], [-6.292, 0.007, 7.955], [-7.863, -2.72, 7.959], [-1.57, 2.714, 7.975], [-4.72, 2.711, 7.977], [-3.148, 0.038, 9.828], [-6.271, 0.013, 9.856], [-0.026, 0.007, 9.861], [-1.552, 2.703, 9.889], [-4.735, 2.698, 9.894], [-4.688, -0.912, 10.426], [-1.616, 4.537, 10.455], [-7.806, -0.912, 10.59], [-6.349, 1.814, 10.619], [-3.139, 1.824, 10.676], [-5.032, 3.104, 12.92], [-1.104, 3.109, 12.922], [-1.108, 0.399, 12.946], [-5.029, 0.403, 12.953], [-7.028, -0.975, 13.057], [-6.972, 1.751, 13.077], [-3.066, -0.979, 13.012], [-3.072, 1.757, 13.118], [-5.04, -0.971, 15.118], [-1.09, 4.478, 15.119], [-1.113, 1.754, 15.134], [-5.023, 1.754, 15.14], [-6.998, -2.33, 15.064], [-6.998, 0.388, 15.064], [-3.066, 3.133, 15.068], [-3.066, 0.376, 15.068], [-6.996, -0.97, 17.141], [-3.064, 1.754, 17.158], [-6.994, 1.754, 17.143], [-3.063, -0.97, 17.15], [-5.027, 3.117, 17.146], [-1.098, 0.392, 17.144], [-5.028, 0.392, 17.145], [-1.098, 3.117, 17.144], [-1.095, 1.755, 19.198], [-5.022, 1.755, 19.2], [-1.094, 4.478, 19.197], [-5.022, -0.97, 19.199], [-6.99, -2.331, 19.181], [-3.058, 0.392, 19.206], [-6.99, 0.393, 19.182], [-3.058, 3.117, 19.202], [-3.053, 1.762, 21.256], [-6.984, 1.755, 21.215], [-3.053, -0.976, 21.257], [-6.985, -0.969, 21.215], [-1.091, 0.393, 21.269], [-5.015, 0.393, 21.271], [-1.091, 3.118, 21.276], [-5.015, 3.118, 21.279]]}, "structure_relaxed_in_r2scan": {"lattice_angstrom": [[0.0, 5.448, 0.0], [-7.864, -2.724, 0.0], [-1.481, 0.364, 37.754]], "species": ["Ga", "Ga", "Ga", "Ga", "Co", "Co", "Co", "Co", "Ga", "Ga", "Ga", "Ga", "N", "N", "N", "N", "N", "Ga", "Ga", "Ga", "Ga", "Ga", "N", "N", "N", "N", "N", "Al", "Al", "Al", "Al", "Al", "N", "N", "N", "N", "N", "Ga", "Ga", "Ga", "Ga", "Ga", "N", "N", "N", "N", "N", "Al", "Al", "Al", "Al", "Al", "N", "N", "N", "N", "N", "Ga", "Ga", "Ga", "Ga", "Ga", "N", "N", "N", "N", "N", "Al", "Al", "Al", "Al", "Al", "N", "N", "N", "N", "N", "Ga", "Ga", "Ga", "Ga", "Ga", "N", "N", "N", "N", "N", "Al", "Al", "Al", "Al", "Al", "N", "N", "N", "N", "N", "Ga", "Ga", "Ga", "Ga", "Ga", "Ga", "Ga", "Ga", "Ga", "Co", "Co", "Co", "Co", "Co", "Co", "Co", "Co", "Ga", "Ga", "Ga", "Ga", "Co", "Co", "Co", "Co", "Ga", "Ga", "Ga", "Ga", "Co", "Co", "Co", "Co", "Ga", "Ga", "Ga", "Ga", "Co", "Co", "Co", "Co", "Ga", "Ga", "Ga", "Ga"], "cartesian_positions_angstrom": [[-5.464, 0.047, -14.455], [-5.527, 2.773, -14.454], [-1.565, 0.043, -14.405], [-1.565, 2.776, -14.308], [-7.463, -1.296, -14.247], [-3.532, 1.427, -14.244], [-7.449, 1.391, -14.235], [-3.542, 4.115, -14.233], [-7.653, 2.781, -12.389], [-3.342, 0.056, -12.388], [-7.106, 0.046, -12.359], [-3.887, 2.771, -12.356], [-4.656, 2.721, -10.552], [-6.348, -0.003, -10.551], [-7.845, -2.718, -10.483], [-3.159, 0.006, -10.481], [-1.571, 2.71, -10.495], [-6.249, 1.809, -9.888], [-4.755, -0.915, -9.887], [-1.57, 4.487, -9.887], [-0.057, 1.82, -9.804], [-3.085, 1.82, -9.801], [-4.727, -0.908, -7.92], [-6.279, 1.816, -7.92], [-1.571, 4.548, -7.897], [-7.858, -0.91, -7.858], [-3.148, 1.814, -7.857], [-1.571, 2.733, -7.309], [0.002, 5.443, -7.318], [-3.145, -0.005, -7.318], [-6.286, 0.003, -7.315], [-4.72, 2.727, -7.315], [-6.286, 0.004, -5.426], [-3.148, -0.004, -5.425], [-4.721, 2.728, -5.425], [0.004, -0.004, -5.425], [-1.572, 2.726, -5.418], [-7.861, -0.909, -4.761], [-4.718, -0.907, -4.754], [-6.29, 1.817, -4.754], [-1.572, 4.541, -4.756], [-3.146, 1.815, -4.761], [-7.864, -0.908, -2.798], [-4.718, -0.908, -2.798], [-6.291, 1.816, -2.798], [-1.573, 4.54, -2.798], [-3.145, 1.816, -2.798], [-6.291, 0.0, -2.226], [-3.145, 0.0, -2.226], [-4.718, 2.724, -2.226], [0.0, 0.0, -2.226], [-1.573, 2.724, -2.226], [-6.291, 0.0, -0.334], [-3.145, 0.0, -0.334], [-4.718, 2.724, -0.334], [0.0, 0.0, -0.334], [-1.573, 2.724, -0.334], [-7.864, -0.908, 0.334], [-4.718, -0.908, 0.334], [-6.291, 1.816, 0.334], [-1.573, 4.54, 0.334], [-3.145, 1.816, 0.334], [-7.864, -0.908, 2.3], [-4.718, -0.908, 2.3], [-6.291, 1.816, 2.3], [-1.573, 4.54, 2.3], [-3.145, 1.816, 2.3], [-6.291, 0.0, 2.872], [-3.145, 0.0, 2.872], [-4.718, 2.724, 2.872], [0.0, 0.0, 2.872], [-1.573, 2.724, 2.872], [-6.295, -0.007, 4.76], [-3.151, -0.007, 4.761], [-4.724, 2.717, 4.756], [-0.005, -0.007, 4.759], [-1.577, 2.717, 4.756], [-7.87, -0.915, 5.431], [-4.724, -0.919, 5.432], [-6.296, 1.81, 5.43], [-1.577, 4.53, 5.43], [-3.151, 1.812, 5.429], [-3.156, 1.806, 7.379], [-6.301, 1.803, 7.382], [-0.012, 1.801, 7.383], [-1.583, 4.521, 7.383], [-4.729, -0.929, 7.387], [-3.155, -0.007, 7.947], [-6.303, -0.012, 7.959], [-7.876, -2.74, 7.966], [-1.584, 2.702, 7.981], [-4.73, 2.698, 7.985], [-3.164, 0.01, 9.826], [-6.288, -0.008, 9.844], [-0.038, -0.017, 9.85], [-1.576, 2.692, 9.872], [-4.742, 2.684, 9.88], [-4.709, -0.929, 10.466], [-1.627, 4.52, 10.513], [-7.838, -0.927, 10.575], [-6.348, 1.8, 10.62], [-3.152, 1.8, 10.674], [-5.002, 3.116, 12.956], [-1.088, 3.133, 12.934], [-1.091, 0.44, 12.942], [-4.995, 0.458, 12.968], [-6.988, -0.944, 12.979], [-6.973, 1.778, 13.03], [-3.04, -0.944, 12.938], [-3.04, 1.781, 13.114], [-5.025, -0.942, 15.108], [-1.063, 4.508, 15.097], [-1.094, 1.783, 15.13], [-5.007, 1.784, 15.15], [-6.981, -2.298, 15.049], [-6.98, 0.412, 15.049], [-3.045, 3.166, 15.061], [-3.046, 0.396, 15.062], [-6.991, -0.946, 17.138], [-3.039, 1.778, 17.171], [-6.971, 1.778, 17.141], [-3.04, -0.945, 17.144], [-5.01, 3.149, 17.164], [-1.078, 0.411, 17.155], [-5.01, 0.408, 17.162], [-1.078, 3.146, 17.154], [-1.084, 1.775, 19.213], [-5.002, 1.775, 19.21], [-1.071, 4.499, 19.209], [-5.011, -0.948, 19.21], [-6.974, -2.31, 19.211], [-3.043, 0.407, 19.248], [-6.974, 0.412, 19.211], [-3.043, 3.143, 19.244], [-3.043, 1.779, 21.335], [-6.968, 1.775, 21.27], [-3.04, -0.956, 21.332], [-6.984, -0.951, 21.268], [-1.084, 0.409, 21.318], [-5.004, 0.408, 21.315], [-1.08, 3.138, 21.324], [-5.006, 3.14, 21.322]]}}], "notes_on_the_results": {"notes": ["the search could add or remove atoms at the chemical potentials given, as if from a reservoir, and the interface energy includes what that gained; had the two crystals been their only source, with pure elements left over or the alloy's proportions shifted, the same cells would give 1.20 J/m², or less if those elements reacted in turn"]}, "run_times": ["structure search with the learned potential PET-MAD, 7 runs (109 to 226 atoms): 484 to 1,095 s each on 16 vCPUs (AMD EPYC, Intel Xeon).", "r²SCAN relaxation in our DFT code, 3 runs (142 to 226 atoms): 795 to 2,621 s each on 16 vCPUs (AMD EPYC).", "r²SCAN single point in our DFT code, with no result: 10,010 s on 60 vCPUs (Intel Xeon).", "r²SCAN single point in our DFT code (226 atoms): 589 s on 60 vCPUs (AMD EPYC).", "r²SCAN single point in our DFT code (142 atoms): 870 s on 16 vCPUs (AMD EPYC)."]}